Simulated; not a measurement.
{"formula": "Rb2ZnCl4", "space_group": "Pnma", "property": "orbital make-up of the electronic states", "method": {"name": "r²SCAN+rVV10, with Löwdin's projections of the states", "program": "our DFT code", "known_error": "In our tests on 61 crystals, our DFT code and VASP agreed within 0.05 eV on a centre and 1 point on a share nine times in ten, but another choice of orbitals often changes a share by 10 to 60% of itself, and typically moves a centre by 0.1 eV, or by 0.3 for an early metal's d and 0.7 for a metal's p."}, "notes": ["Our DFT code projects the states on free atoms' orbitals, made orthogonal by Löwdin's method, and our own script averages over energy, so counts and shares are approximate.", "A shell's centre is the mean energy of the middle 80% of its filled states, over all its element's atoms, and its marks are the means around their 10% and 90% points. Its count includes its share of the bonds, so a formally empty shell has one too.", "In our tests against measurement (in arXiv:1505.05245 and arXiv:2007.11150), r²SCAN put the d states of Zn and Cd 1.6 to 3.2 eV too high.", "Energies are from the valence-band top, and states are counted down to −17 eV. A shell may have gaps between its marks, so its centre is a mean and needn't be a level. Weight in a distant band can pull a mark far out, and the centre too.", "The shares of the highest filled and the lowest empty state are means over any states that are degenerate with them. Those within 0.3 eV can differ, since a flatter band nearby can outweigh that state.", "These states are calculated without spin–orbit coupling, which would split Rb 4p.", "The remaining notes are on the crystal's structure and ground state.", "The gap of a halide in r²SCAN+rVV10 is typically 25 to 35% too narrow, by our tests."], "caution": "Some of these results are doubtful; see the notes after them.", "structure": {"cell": {"a": 9.23, "b": 7.092, "c": 12.513}, "sites": [["Rb", "4c", 0.0201, 0.25, 0.1743], ["Rb", "4c", 0.3726, 0.25, 0.9128], ["Zn", "4c", 0.2737, 0.25, 0.5763], ["Cl", "4c", 0.0161, 0.25, 0.9088], ["Cl", "4c", 0.1853, 0.25, 0.4074], ["Cl", "8d", 0.1757, 0.506, 0.6541]], "relaxed_in": "r²SCAN+rVV10", "starting_structure": "a calculated one from the Materials Project"}, "values": {"filled_shells": {"Rb 4p": {"electrons_per_atom": 6.0, "centre_eV": -8.63, "lower_mark_eV": -8.8, "upper_mark_eV": -8.4}, "Zn 3d": {"electrons_per_atom": 10.0, "centre_eV": -4.8, "lower_mark_eV": -4.9, "upper_mark_eV": -3.4}, "Cl 3p": {"electrons_per_atom": 5.7, "centre_eV": -1.15, "lower_mark_eV": -3.0, "upper_mark_eV": -0.4}}, "shares_within_0.3_eV_of_the_valence_band_top_percent": {"Cl 3p": 94, "Zn 3d": 5, "the rest": 1}, "shares_within_0.3_eV_of_the_conduction_band_bottom_percent": {"Cl 3p": 8, "the rest": 92}, "shares_of_the_highest_filled_state_percent": {"Cl 3p": 94, "Zn 3d": 6, "the rest": 1}, "shares_of_the_lowest_empty_state_percent": {"Cl 3p": 5, "the rest": 95}}, "ground_state": {"method": "r²SCAN+rVV10", "program": "our DFT code", "energy_above_hull_meV_per_atom": 0, "magnetic_order": "none"}, "notes_on_the_results": {"notes": ["The highest energy at which Rb 4p holds most of the states is −8.35 eV, and the next band begins 3.40 eV above that.", "The rest of the states lies in shells that aren't named, such as most elements' outer s, or in no orbital, as between the atoms. At the conduction-band bottom it is so large that the named shells are a poor description. Most metals' empty p shells aren't projected on, so their neighbours' counts and shares take in part of that weight."]}, "run_times": {"this_property": ["Our DFT code, r²SCAN+rVV10 single point with density of states (28 atoms, 36 k-points, 240-point k-mesh for the density of states): 70 s on 16 vCPUs (AMD EPYC)."]}}